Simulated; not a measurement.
{"formula": "NaTl3Be2Cl8", "space_group": "P-3m1", "property": "effective masses", "method": {"name": "r²SCAN+rVV10 without spin–orbit coupling or phonons, as the bare bands' conductivity masses, averaged over each edge's carriers at 300 K", "program": "The DFT code and BoltzTraP2 26.3.1", "known_error": "Without spin–orbit coupling, masses in compounds of Tl, Pb, Bi, Po or At can be far off, and in our tests on two lead chalcogenides were about four times the measured ones or more."}, "notes": ["A carrier's mass is the harmonic mean over directions.", "The distance to the next band is the least at one k-point, among the states within 0.1 eV of the edge.", "Spin–orbit coupling on its heavy atoms can change the masses markedly.", "The remaining notes are on the crystal's structure and ground state.", "Without spin–orbit coupling, the gap in r²SCAN+rVV10 of a halide of Tl or Pb is typically about 10% too narrow.", "With spin–orbit coupling a gap in r²SCAN+rVV10 is usually too narrow, so it needn't be nearer the real one than the gap without."], "values": {"electron_mass_mₑ": 0.7, "electron_masses_by_direction_mₑ": {"in the ab plane": 0.69, "along c": 0.74}, "electron_density_of_states_mass_mₑ": 1.5, "effective_density_of_conduction_states_at_300_K_per_cm3": 4.6e+19, "conduction_bottom_at": "L", "distance_to_the_next_conduction_band_eV": 0.41, "hole_mass_mₑ": 1.5, "hole_masses_by_direction_mₑ": {"in the ab plane": 4.1, "along c": 0.65}, "hole_density_of_states_mass_mₑ": 3.9, "effective_density_of_valence_states_at_300_K_per_cm3": 1.9e+20, "valence_top_at": "L", "distance_to_the_next_valence_band_eV": 0.01}, "structure": {"cell": {"a": 6.802, "c": 8.699}, "sites": [["Na", "1a", 0, 0, 0], ["Tl", "1b", 0, 0, 0.5], ["Tl", "2d", "1/3", "2/3", 0.1406], ["Be", "2d", "1/3", "2/3", 0.7119], ["Cl", "2d", "1/3", "2/3", 0.4849], ["Cl", "6i", 0.1733, 0.8267, 0.8001]], "relaxed_in": "r²SCAN+rVV10", "starting_structure": "a calculated one, made by putting other elements into a structure from the Materials Project or the Crystallography Open Database and relaxing it with the learned potential PET-OMat"}, "ground_state": {"method": "r²SCAN+rVV10", "program": "dft", "energy_above_hull_meV_per_atom": 21, "magnetic_order": "none"}, "run_times": {"this_property": ["r²SCAN+rVV10 single point with band energies, 2 runs (14 atoms, 36 k-points): 15 s (bands at 24 k-points) and 18 s (bands at 10 k-points) on 4 vCPUs (Intel Xeon).", "r²SCAN+rVV10 single point with band energies, 4 runs (14 atoms, 36 k-points): from 7 s (bands at 254 k-points) to 12 s (bands at 320 k-points) on 16 vCPUs (AMD EPYC), summing to 41 s.", "BoltzTraP2, band interpolation and Boltzmann transport (14 atoms, 8 bands, 392 irreducible k-points): 14 s on 4 vCPUs (Intel Xeon).", "Together these used 14 vCPU-minutes."]}}